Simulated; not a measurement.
{"title": "Selective deposition: H₂ [hydrogen] on what Mo(NtBu)₂(NMe₂)₂ [bis(tert-butylimido)bis(dimethylamido)molybdenum] leaves on methylated amorphous SiO₂ (a model of SiOCH), with 2.8 Si–CH₃ and 1.4 OH per nm²", "notation": "A star marks what is bound to the surface. NtBu is tert-butylimido and NMe₂ is dimethylamido. Where an atom is called the face's, it may be the fragment's.", "series": [{"series": "Selective deposition: H₂ [hydrogen] on what Mo(NtBu)₂(NMe₂)₂ [bis(tert-butylimido)bis(dimethylamido)molybdenum] leaves on each surface", "what_changes": "the surface"}, {"series": "Selective deposition: H₂ [hydrogen] on what each precursor leaves on methylated amorphous SiO₂ (a model of SiOCH), with 2.8 Si–CH₃ and 1.4 OH per nm²", "what_changes": "the precursor"}, {"series": "Selective deposition: each co-reactant on what Mo(NtBu)₂(NMe₂)₂ [bis(tert-butylimido)bis(dimethylamido)molybdenum] leaves on methylated amorphous SiO₂ (a model of SiOCH), with 2.8 Si–CH₃ and 1.4 OH per nm²", "what_changes": "the co-reactant"}], "method": {"slab": "The slab was cut from a glass that the learned potential PET-MAD-S 1.6 quenched from the melt, and that r²SCAN+rVV10 relaxed to zero stress. Its lower part is held, and the cut bonds there are capped with H or OH. That potential chose which silanols to condense, and CH₃ then took the place of four of the six OH that were left. One OH lies in the open, and the other is sheltered, on a Si that also bears a CH₃. r²SCAN+rVV10 relaxed that, and found none of a learned potential's annealed forms lower. It carries the product of the fastest first reaction that was found, O–H* + Mo(NtBu)₂(NMe₂)₂ → O–Mo(NtBu)₂(NMe₂)* + HNMe₂. For this record DFT relaxed all but the 34 held atoms of the slab's 146 (MoSi₂₉C₁₄H₄₃N₃O₅₆), in a periodic cell of 12.05 by 12.04 Å at 91° (1.45 nm²) that is 32.5 Å high.", "dft": "Plane-wave PAW DFT, with a cutoff of 540 eV (around which the plane waves fade out), the Γ point alone, Gaussian smearing of 0.01 eV and a dipole correction. Each gas is one molecule in a box, at the same cutoff. Structures were converged on r²SCAN+rVV10's own forces, to 0.03 eV/Å unless a doubt says otherwise, by our optimiser, in which a learned potential only chooses the next point. Each energy is then a single point with a search for lower electronic states, magnetic ones included. The values in HSE06-D3(BJ), optB88-vdW, rev-vdW-DF2 and ωB97M-V are such single points on r²SCAN+rVV10's structures, and not those methods' own minima or saddles.", "search_for_poses": "The bound state is the lowest unreacted one that the searches for reactions met, so only places near the reacting sites were tried.", "search_for_reactions": "The sorts of reaction were chosen by rule, from the molecule's groups and the face's sites. Each was searched with the potential PET-MAD (PET-MAD-S 1.6, learned from r²SCAN without spin), with D3(BJ) added, from many docked starts at a few sites of each kind, by climbing from half-made bonds and by driving them. A second search with a learned potential proposed further paths. DFT followed the likeliest paths of the likeliest sorts, going by their tops and by how firmly their products are held. A product is its own path's, and a lower one may lie at another site. A saddle has a negative curvature in DFT, and was followed down on both sides. No barrier was searched for between the gas, the bound state and a path's own start. A lower path, or another reaction altogether, may exist.", "warnings": "The optimiser's points go through the program's interface for dynamics, which can warn of a trajectory's energy whenever the search jumps to an unrelated structure. A real change of electronic state at a given structure shows against its single point, and is then listed as a doubt.", "states": "All of these are r²SCAN+rVV10's, unless a key names another method. An atom's number is its place in the cell, and a bonded neighbour is any atom within about 1.3 times the sum of the covalent radii, which at a saddle can be a mere contact. Energies count from the surface before the step, with any arriving gas far away. An imaginary wavenumber is from DFT's curvature along a direction that the optimiser's model gave, so its size is a lower limit. A slab's gap and edges are those of the whole thin slab at its k-points, surface states and underside included, so they aren't the material's own. Where a molecule has no bound empty level, its LUMO is a state of its box. The dipole is the whole cell's, and is positive where its positive end is on top. Lists of vibrations hold the other atoms still, and so can give a smaller imaginary one. Positions are those of the molecule and the atoms that hold it, with the vacuum along +z."}, "known_errors": ["This method's transition states missed our check against measurements: r²SCAN+rVV10 put 18 of 19, mostly of small molecules on silicon and metals, lower against the gas than experiments do, and was off by 0.38 eV on average (76% of their mean size, or 3.7 decades in a rate at 250 °C), and rev-vdW-DF2 by 0.30 eV (59%). A second check judged r²SCAN+rVV10's mean errors by pass marks that we fixed beforehand. Its measurements are mostly of small molecules, and its desorptions mostly of weakly bound ones, near 200 K. The 55 free-energy barriers to desorption from metals were 22% off, mostly too high, which passes, but is no better than guessing one value for all (rev-vdW-DF2 was 30% off, mostly too low, and misses). Without Au and Ag r²SCAN+rVV10's error is 32%, which would miss. The 31 on bare oxides and graphite were 18% off, which passes (rev-vdW-DF2 was 29% off, and misses). The 20 prefactors of desorption were 1.5 decades off, mostly too high, which only just passes, but is no better than guessing one value for all. The 16 free-energy barriers to a first reaction on metals were 26% off, mostly too low, which misses (rev-vdW-DF2 was 26% off, mostly too low, and misses). The 14 free-energy barriers to a layer's decomposition on metals were 51% off, mostly too high, which misses, and is no better than guessing one value for all (rev-vdW-DF2 was 50% off, and misses). The worst was four times too high, in a perfect layer that left its fragments no free site, and 3 more layers gave no value. The 10 chances that a precursor reacts at a collision were 4.2 decades off, too high in 8, which misses, and is no better than guessing one value for all (rev-vdW-DF2 was 4.0 decades off, too high in 8, and misses). About half of those references are our estimates from the dose that saturates a face, whereas the calculation is for its best site. The 12 chances that H₂ or CH₄ reacts at a collision with a metal were 1.6 decades off, too high in 12, which passes (rev-vdW-DF2 was 1.0 decades off, too high in 10, and passes). The 43 full layers' densities were 27% off, which misses. On metals the outcome was right for 42 of 43 molecules that react on heating, and 18 of 27 that leave whole, which misses. Another 5 of its slowest cases hadn't ended. No rate was checked for a precursor of Mo, Ru or Hf, on a native oxide, or for any precursor on a layer.", "In r²SCAN+rVV10, 39 bound states moved by 0.02 eV on average (1% of the binding), and by 0.2 eV at most. The tops of 34 fastest reactions moved by 0.11 eV (11% of the barrier): four were lower by 0.1 to 0.5 eV, and three were higher, the worst by 0.8 and 1.2 eV. Once a slower reaction's top fell by 0.5 eV, which made it the fastest. Both searches share their potentials and their rules for sites, so they can miss the same path.", "Outside the rates, energies are electronic ones, extrapolated to no smearing, with no zero-point, thermal or entropy terms and no spin–orbit coupling. They hold for this slab and coverage, and the slab's size wasn't varied for this case.", "The face is one ideal slab, without steps, defects or impurities other than any that its description names, and it carries one such molecule in each cell.", "These are calculated steps on ideal slabs, and no forecast of whether or where a film grows, even where the methods agree. A rule that we built on such steps called 22 of 50 published cases of selective deposition rightly (44%), where always saying “no selectivity” gets 25.", "The SiOCH slab may not be in its lowest form. "], "doubts": ["This is one patch of 1.5 nm² of one glass, whose sites differ from each other and from other patches'. It has strained small rings, and hollows about 5 Å deep. Its methyls are all on top, where a real low-k film also has them inside, and often pores.", "Some of these results are doubtful; see the notes after them."], "binding": {"value": {"quantity": "adsorption energy, which is negative where it binds. With its sign turned it's the barrier to desorption, if none lies in the way of adsorption", "eV": {"r²SCAN+rVV10": -0.07, "HSE06-D3(BJ)": -0.08, "optB88-vdW": -0.08, "rev-vdW-DF2": -0.06, "ωB97M-V": -0.09}, "agreement": "The slab's 5 methods with dispersion agree on the sign, and span 0.03 eV, about a value near zero."}, "held_by": "no bond or hydrogen bond, going by distances", "shortest_distances_Å": {"its H to the face's Mo": 3.29}, "states": {"the surface alone": {"bonded_neighbours_Å": {"Mo109": "N114 1.74, N128 1.76, N139 1.94, O106 1.93", "N139": "C140 1.45, C138 1.45, Mo109 1.94"}, "bader_charges_e": {"Mo109": 2.36, "N139": -1.16}, "gap_eV": {"r²SCAN+rVV10": 3.71, "HSE06-D3(BJ)": 4.58}, "band_edges_from_the_vacuum_eV": {"r²SCAN+rVV10": {"highest_filled": -5.18, "lowest_empty": -1.47}, "HSE06-D3(BJ)": {"highest_filled": -5.73, "lowest_empty": -1.15}}, "dipole_e_Å": 0.18}, "the free molecule": {"bonded_neighbours_Å": {"H147": "H148 0.74"}, "bader_charges_e": {"H147": 0.0}, "homo_lumo_gap_eV": {"r²SCAN+rVV10": 10.91, "HSE06-D3(BJ)": 11.49}}, "the bound molecule": {"bonded_neighbours_Å": {"Mo109": "N114 1.74, N128 1.76, N139 1.94, O106 1.93", "N139": "C140 1.45, C138 1.45, Mo109 1.94", "H147": "H148 0.75"}, "bader_charges_e": {"Mo109": 2.36, "N139": -1.17, "H147": 0.01, "sum over the atoms from the gas": -0.01}, "gap_eV": {"r²SCAN+rVV10": 3.72, "HSE06-D3(BJ)": 4.59}, "dipole_e_Å": 0.17}}, "vibrations": {"method": "r²SCAN+rVV10, harmonic, with imaginary wavenumbers written as negative", "moving_atoms": "H2", "zero_point_energy_less_the_reactants_eV": 0.05, "wavenumbers_per_cm": [4362, 278, 252, 167, 137, 115]}, "positions_Å": "O106 11.20 0.83 15.82; Mo109 12.15 0.85 17.51; N114 13.76 1.44 17.26; N128 11.23 1.74 18.72; C138 13.51 -1.79 18.03; N139 12.34 -0.95 18.22; C140 11.40 -1.54 19.16; H147 13.75 0.30 20.33; H148 14.09 0.16 20.98"}, "reactions": [{"sort": "transfer of its hydrogen to the fragment's NMe₂", "equation": "Mo(NtBu)₂(NMe₂)* + H₂ → MoH(NtBu)₂* + HNMe₂", "reacting_bonds": {"where_the_path's_search_began": "at the grafted Mo, with the molecule's hydrogen going straight to the NMe₂", "bonds_to_form": ["H148–N139", "Mo109–H147"], "bonds_to_break": ["H147–H148"], "bonds_free_to_break_or_stay": ["Mo109–N139"]}, "outcome": "One saddle was found on the path.", "values": [{"quantity": "barrier, from the bound molecule to the highest saddle", "eV": {"r²SCAN+rVV10": 1.28, "HSE06-D3(BJ)": 1.33, "optB88-vdW": 1.37, "rev-vdW-DF2": 1.35, "ωB97M-V": 1.41}, "agreement": "The slab's 5 methods with dispersion span 0.13 eV, or 10% of r²SCAN+rVV10's value."}, {"quantity": "energy of the highest saddle, from the reactants apart", "eV": {"r²SCAN+rVV10": 1.21, "HSE06-D3(BJ)": 1.25, "optB88-vdW": 1.29, "rev-vdW-DF2": 1.29, "ωB97M-V": 1.33}, "agreement": "The slab's 5 methods with dispersion agree on the sign, and span 0.12 eV, or 10% of r²SCAN+rVV10's value."}, {"quantity": "reaction energy with all the products on the surface, from the reactants apart", "eV": {"r²SCAN+rVV10": -0.38, "HSE06-D3(BJ)": -0.44, "optB88-vdW": -0.28, "rev-vdW-DF2": -0.24, "ωB97M-V": -0.58}, "agreement": "The slab's 5 methods with dispersion agree on the sign, and span 0.34 eV, or 89% of r²SCAN+rVV10's value."}, {"quantity": "reaction energy with the by-product in the gas, from the reactants apart", "eV": {"r²SCAN+rVV10": 0.76, "HSE06-D3(BJ)": 0.64, "optB88-vdW": 0.9, "rev-vdW-DF2": 0.79, "ωB97M-V": 0.55}, "agreement": "The slab's 5 methods with dispersion agree on the sign, and span 0.35 eV, or 46% of r²SCAN+rVV10's value."}, {"quantity": "desorption energy of the by-product, which includes the surface's relaxation afterwards, with no barrier searched for", "eV": {"r²SCAN+rVV10": 1.15, "HSE06-D3(BJ)": 1.08, "optB88-vdW": 1.18, "rev-vdW-DF2": 1.03, "ωB97M-V": 1.13}, "agreement": "The slab's 5 methods with dispersion agree on the sign, and span 0.15 eV, or 13% of r²SCAN+rVV10's value."}], "states": [{"state": "the path's start", "is": "a minimum", "energy_eV": -0.07, "lengths_Å": {"H148–N139": 3.45, "Mo109–H147": 3.29, "H147–H148": 0.75, "Mo109–N139": 1.94}, "bonded_neighbours_Å": {"Mo109": "N114 1.74, N128 1.76, N139 1.94, O106 1.93", "N139": "C140 1.45, C138 1.45, Mo109 1.94", "H147": "H148 0.75", "H148": "H147 0.75"}, "bader_charges_e": {"Mo109": 2.36, "N139": -1.17, "H147": 0.01, "H148": -0.02, "sum over the atoms from the gas": -0.01}, "gap_eV": {"r²SCAN+rVV10": 3.72, "HSE06-D3(BJ)": 4.59}, "dipole_e_Å": 0.17}, {"state": "the saddle", "is": "a saddle", "energy_eV": 1.21, "lengths_Å": {"H148–N139": 1.52, "Mo109–H147": 1.94, "H147–H148": 0.9, "Mo109–N139": 2.12}, "angles_deg": {"H147–H148–N139": 150, "Mo109–N139–H148": 61, "H148–H147–Mo109": 76, "N139–Mo109–H147": 70}, "imaginary_wavenumber_per_cm": 924, "bonded_neighbours_Å": {"Mo109": "N114 1.75, N128 1.76, N139 2.12, H148 1.93, H147 1.94, O106 1.94", "N139": "C138 1.45, C140 1.45, Mo109 2.12", "H147": "H148 0.90, Mo109 1.94", "H148": "H147 0.90, Mo109 1.93"}, "bader_charges_e": {"Mo109": 2.32, "N139": -1.19, "H147": -0.26, "H148": 0.25}, "gap_eV": {"r²SCAN+rVV10": 2.81, "HSE06-D3(BJ)": 3.8}, "dipole_e_Å": 0.18}, {"state": "the path's end", "is": "a minimum", "energy_eV": -0.38, "lengths_Å": {"H148–N139": 1.01, "Mo109–H147": 1.72, "H147–H148": 2.22, "Mo109–N139": 2.34}, "bonded_neighbours_Å": {"Mo109": "H147 1.72, N114 1.74, N128 1.75, N139 2.34, O106 1.98", "N139": "H148 1.01, C140 1.47, C138 1.47, Mo109 2.34", "H147": "Mo109 1.72", "H148": "N139 1.01"}, "bader_charges_e": {"Mo109": 2.2, "N139": -1.07, "H147": -0.35, "H148": 0.38}, "gap_eV": {"r²SCAN+rVV10": 3.83, "HSE06-D3(BJ)": 4.77}, "dipole_e_Å": 0.17}, {"state": "the surface after the step", "is": "a minimum", "lengths_Å": {"Mo109–H147": 1.7}, "bonded_neighbours_Å": {"Mo109": "H147 1.70, N114 1.73, N128 1.75, O106 1.92", "H147": "Mo109 1.70"}, "bader_charges_e": {"Mo109": 2.17, "H147": -0.32}, "gap_eV": {"r²SCAN+rVV10": 3.33, "HSE06-D3(BJ)": 4.32}, "band_edges_from_the_vacuum_eV": {"r²SCAN+rVV10": {"highest_filled": -5.85, "lowest_empty": -2.52}, "HSE06-D3(BJ)": {"highest_filled": -6.45, "lowest_empty": -2.13}}, "dipole_e_Å": -0.02}, {"state": "the leaving gas", "is": "a molecule of C₂H₇N", "lengths_Å": {"H148–N139": 1.01}, "bonded_neighbours_Å": {"N139": "H148 1.01, C140 1.45, C138 1.45", "H148": "N139 1.01"}, "bader_charges_e": {"N139": -1.03, "H148": 0.34}, "homo_lumo_gap_eV": {"r²SCAN+rVV10": 5.15, "HSE06-D3(BJ)": 5.6}}], "vibrations_at_its_top": {"method": "r²SCAN+rVV10, harmonic, with imaginary wavenumbers written as negative", "moving_atoms": "C2H8N", "zero_point_energy_less_the_reactants_eV": 0.12, "wavenumbers_per_cm": [3078, 3049, 3007, 2989, 2953, 2944, 2256, 1709, 1498, 1483, 1472, 1462, 1450, 1425, 1254, 1240, 1157, 1142, 1093, 1075, 954, 918, 520, 493, 326, 264, 234, 208, 196, 92, 77, 42, -914]}, "positions_Å": {"the saddle": "O106 11.16 0.94 15.88; Mo109 11.98 1.16 17.62; N114 13.51 1.90 17.24; N128 10.96 2.15 18.65; C138 12.36 -1.78 17.32; N139 11.51 -0.87 18.05; C140 10.11 -1.22 18.00; H141 12.23 -2.81 17.68; H142 13.41 -1.51 17.44; H143 12.12 -1.78 16.25; H144 9.52 -0.51 18.60; H145 9.95 -2.23 18.39; H146 9.72 -1.20 16.97; H147 12.93 0.60 19.22; H148 12.36 -0.09 19.05", "the surface after the step": "O106 11.20 0.77 15.82; Mo109 12.13 1.22 17.44; N114 13.76 1.76 17.24; N128 11.24 2.13 18.63; H147 12.49 -0.12 18.42"}}, {"sort": "transfer of its hydrogen to the fragment's NtBu", "equation": "Mo(NtBu)₂(NMe₂)* + H₂ → MoH(NtBu)(NHtBu)(NMe₂)*", "reacting_bonds": {"where_the_path's_search_began": "at the grafted Mo, with the molecule's hydrogen going straight to the NtBu", "bonds_to_form": ["H148–N114", "Mo109–H147"], "bonds_to_break": ["H147–H148"]}, "outcome": "One saddle was found on the path. Another proposed path has a saddle 0.12 eV lower in r²SCAN+rVV10, but was passed over, as its product was poorer or its other stages higher or not found. DFT relaxed another start to a lower form of the product than the path's end, and that gives the reaction energy. No way to it was joined.", "values": [{"quantity": "barrier, from the bound molecule to the highest saddle", "eV": {"r²SCAN+rVV10": 1.49, "HSE06-D3(BJ)": 1.54, "optB88-vdW": 1.6, "rev-vdW-DF2": 1.55, "ωB97M-V": 1.67}, "agreement": "The slab's 5 methods with dispersion span 0.18 eV, or 12% of r²SCAN+rVV10's value."}, {"quantity": "energy of the highest saddle, from the reactants apart", "eV": {"r²SCAN+rVV10": 1.42, "HSE06-D3(BJ)": 1.46, "optB88-vdW": 1.52, "rev-vdW-DF2": 1.49, "ωB97M-V": 1.58}, "agreement": "The slab's 5 methods with dispersion agree on the sign, and span 0.16 eV, or 11% of r²SCAN+rVV10's value."}, {"quantity": "reaction energy with all the products on the surface, from the reactants apart", "eV": {"r²SCAN+rVV10": -0.12, "HSE06-D3(BJ)": -0.16, "optB88-vdW": -0.01, "rev-vdW-DF2": -0.01, "ωB97M-V": -0.22}, "agreement": "The slab's 5 methods with dispersion agree on the sign, and span 0.21 eV, or 175% of r²SCAN+rVV10's value."}], "notes": ["HSE06-D3(BJ)'s values are less sure, since the program warned of the saddle (dispersion reference change)."], "states": [{"state": "the saddle", "is": "a saddle", "energy_eV": 1.42, "lengths_Å": {"H148–N114": 1.27, "Mo109–H147": 1.81, "H147–H148": 1.15}, "angles_deg": {"H147–H148–N114": 144, "H148–H147–Mo109": 71}, "imaginary_wavenumber_per_cm": 1044, "bonded_neighbours_Å": {"Mo109": "N128 1.74, N114 1.84, N139 2.00, H148 1.79, H147 1.81, O106 1.95", "N114": "H148 1.27, C111 1.46, Mo109 1.84", "H147": "Mo109 1.81", "H148": "N114 1.27, Mo109 1.79"}, "bader_charges_e": {"Mo109": 2.34, "N114": -1.17, "H147": -0.29, "H148": 0.27, "sum over the atoms from the gas": -0.03}, "gap_eV": {"r²SCAN+rVV10": 2.37, "HSE06-D3(BJ)": 3.26}, "dipole_e_Å": 0.21}, {"state": "the products together on the surface", "bonded_neighbours_Å": {"Mo109": "H147 1.70, N128 1.72, N139 1.93, N114 1.99, O106 1.99", "N114": "H148 1.02, C111 1.47, Mo109 1.99", "H147": "Mo109 1.70", "H148": "N114 1.02"}, "bader_charges_e": {"Mo109": 2.28, "N114": -1.18, "H147": -0.31, "H148": 0.36}, "gap_eV": {"r²SCAN+rVV10": 2.91, "HSE06-D3(BJ)": 3.87}, "dipole_e_Å": 0.05}]}], "rates": {"about": "Rates are by transition-state theory, from each named method's energies on r²SCAN+rVV10's structures, with a value for each temperature. The spread is the range of the methods' logarithms. rev-vdW-DF2 and optB88-vdW are close kin, so their agreement shows little. Gases are ideal, with their translation, rigid rotation, symmetry number and spin. Calculated vibrations are r²SCAN+rVV10's harmonic ones, of the whole molecule and of the surface's light atoms that it engages. A small imaginary one counts as real, and any under 50 cm⁻¹ is raised to that. Every site is taken to cover 0.2 nm², to match the calculated one, to ignore its neighbours and to trap each molecule that strikes it while it's empty. Desorption follows from that by detailed balance. “At once” marks a constant over kT/h, about 10¹³ s⁻¹, where this theory fails and no spread is given. A reaction's rate is how fast an unreacted site is converted for good, if that were its only reaction. A product can fall back until its by-product leaves, or until a further step uses it up, which is assumed to take a second. Only the time that a site spends unreacted is counted, so a rate can exceed that step's. The rate includes the wait for a molecule, so it can't exceed the collisions, and methods that all reach that limit may still differ on the barrier. Tunnelling, other conformers and a weakly bound molecule's free gliding are left out, so the spread isn't the whole error. These are single steps on an ideal face, and not rates of growth.", "celsius": [150, 250, 350, 450], "gas_pressure_Pa": 10, "log10_collisions_with_a_site_per_second": [5.3, 5.2, 5.2, 5.1], "the_whole_molecule": {"vibrations": "calculated", "entropy_of_adsorption_J_per_mol_K_at_250_C_and_1_bar": -75, "desorption": {"log10_rate_constant_per_second": {"r²SCAN+rVV10": ["at once", "at once", 13.1, 13.0], "rev-vdW-DF2": ["at once", "at once", "at once", 13.1], "optB88-vdW": ["at once", 13.0, 13.0, 13.0], "HSE06-D3(BJ)": ["at once", 13.0, 13.0, 13.0], "ωB97M-V": ["at once", 13.0, 12.9, 12.9], "spread": [null, null, null, 0.2]}}, "log10_share_of_sites_taken_if_it_did_not_react": {"r²SCAN+rVV10": [-7.9, -7.9, -7.9, -7.9], "rev-vdW-DF2": [-8.0, -8.0, -8.0, -8.0], "optB88-vdW": [-7.8, -7.8, -7.8, -7.8], "HSE06-D3(BJ)": [-7.8, -7.8, -7.8, -7.8], "ωB97M-V": [-7.7, -7.8, -7.8, -7.8], "spread": [0.3, 0.2, 0.2, 0.2]}}, "reactions": [{"equation": "Mo(NtBu)₂(NMe₂)* + H₂ → MoH(NtBu)₂* + HNMe₂", "vibrations": "calculated", "over_its_transition_state_from_the_bound_molecule": {"log10_prefactor_per_second_at_250_C": 10.4, "arrhenius_activation_energy_eV_at_250_C": {"r²SCAN+rVV10": 1.26, "rev-vdW-DF2": 1.33, "optB88-vdW": 1.35, "HSE06-D3(BJ)": 1.31, "ωB97M-V": 1.39}, "log10_rate_constant_per_second": {"r²SCAN+rVV10": [-4.6, -1.7, 0.2, 1.6], "rev-vdW-DF2": [-5.4, -2.4, -0.3, 1.1], "optB88-vdW": [-5.6, -2.6, -0.5, 1.0], "HSE06-D3(BJ)": [-5.2, -2.2, -0.2, 1.3], "ωB97M-V": [-6.2, -3.0, -0.8, 0.7], "spread": [1.6, 1.3, 1.0, 0.9]}}, "log10_reverse_rate_constant_per_second": {"r²SCAN+rVV10": [-3.5, -0.2, 2.0, 3.7], "rev-vdW-DF2": [-2.8, 0.4, 2.5, 4.1], "optB88-vdW": [-3.2, 0.0, 2.2, 3.8], "HSE06-D3(BJ)": [-4.6, -1.1, 1.3, 3.0], "ωB97M-V": [-7.2, -3.2, -0.5, 1.5], "spread": [4.4, 3.6, 3.0, 2.6]}, "desorption_of_its_by_product": {"log10_prefactor_per_second_at_250_C": 17.5, "arrhenius_activation_energy_eV_at_250_C": {"r²SCAN+rVV10": 1.0, "rev-vdW-DF2": 0.88, "optB88-vdW": 1.03, "HSE06-D3(BJ)": 0.93, "ωB97M-V": 0.98}, "log10_rate_constant_per_second": {"r²SCAN+rVV10": [5.6, 7.9, 9.4, 10.5], "rev-vdW-DF2": [7.0, 9.0, 10.4, 11.3], "optB88-vdW": [5.2, 7.6, 9.2, 10.3], "HSE06-D3(BJ)": [6.4, 8.6, 10.0, 11.0], "ωB97M-V": [5.8, 8.0, 9.5, 10.6], "spread": [1.8, 1.4, 1.2, 1.0]}}, "log10_chance_that_a_colliding_molecule_reacts_before_it_leaves": {"r²SCAN+rVV10": [-17.8, -14.8, -12.9, -11.4], "rev-vdW-DF2": [-18.7, -15.6, -13.5, -12.0], "optB88-vdW": [-18.7, -15.6, -13.5, -11.9], "HSE06-D3(BJ)": [-18.2, -15.2, -13.2, -11.7], "ωB97M-V": [-19.1, -15.9, -13.8, -12.2], "spread": [1.3, 1.1, 0.9, 0.8]}, "log10_rate_per_site_per_second_if_it_were_the_only_reaction": {"r²SCAN+rVV10": [-12.5, -9.6, -7.7, -6.3], "rev-vdW-DF2": [-13.4, -10.4, -8.3, -6.8], "optB88-vdW": [-13.4, -10.4, -8.3, -6.8], "HSE06-D3(BJ)": [-13.0, -10.0, -8.0, -6.5], "ωB97M-V": [-13.9, -10.7, -8.6, -7.1], "spread": [1.4, 1.1, 0.9, 0.8]}}, {"equation": "Mo(NtBu)₂(NMe₂)* + H₂ → MoH(NtBu)(NHtBu)(NMe₂)*", "note": "By r²SCAN+rVV10 at 350 °C its product mostly falls back, so its rate rests on the assumed further step, and would be higher if that is quicker.", "vibrations": "calculated", "over_its_transition_state_from_the_bound_molecule": {"log10_prefactor_per_second_at_250_C": 10.4, "log10_rate_constant_per_second": {"r²SCAN+rVV10": [-7.0, -3.6, -1.4, 0.2], "rev-vdW-DF2": [-7.7, -4.2, -1.9, -0.2], "optB88-vdW": [-8.3, -4.7, -2.3, -0.6], "HSE06-D3(BJ)": [-7.5, -4.1, -1.8, -0.1], "ωB97M-V": [-9.1, -5.4, -2.9, -1.0], "spread": [2.1, 1.8, 1.5, 1.2]}}, "log10_rate_per_site_per_second_if_it_were_the_only_reaction": {"r²SCAN+rVV10": [-14.9, -11.7, -11.0, -11.0], "rev-vdW-DF2": [-15.7, -12.5, -12.0, -11.8], "optB88-vdW": [-16.1, -12.7, -11.9, -11.8], "HSE06-D3(BJ)": [-15.3, -11.9, -10.8, -10.7], "ωB97M-V": [-16.8, -13.1, -10.8, -10.3], "spread": [1.9, 1.4, 1.2, 1.5]}}]}, "notes_on_the_results": {"doubts": ["The fragment is taken as given. By r²SCAN+rVV10 at 250 °C and 10 Pa it forms at 10^3.9 s⁻¹ for each site.", "D3's coefficients for Mo switch near these structures, by a step of about 0.09 eV for each such atom, so HSE06-D3(BJ)'s values are less sure."]}, "run_times": ["r²SCAN+rVV10 relaxation, with the learned potential PET-MAD choosing the steps, 11 runs (138 to 148 atoms): 53 to 178 s each on 16 vCPUs (AMD EPYC, Intel Xeon).", "r²SCAN+rVV10 single point, with a search for lower electronic states, 17 runs (138 to 148 atoms): 108 to 270 s each on 16 vCPUs (AMD EPYC, Intel Xeon).", "r²SCAN+rVV10 relaxation of a molecule in the DFT code, with the learned potential PET-MAD choosing the steps, 2 runs (2 to 10 atoms): 13 to 36 s each on 8 vCPUs (AMD EPYC, Intel Xeon).", "r²SCAN+rVV10 single point of a molecule in the DFT code, with a search for lower electronic states, 2 runs (2 to 10 atoms): 18 to 32 s each on 8 vCPUs (AMD EPYC, Intel Xeon).", "search for the step's paths with the learned potential PET-MAD and D3(BJ), 2 runs (148 atoms): 2,354 to 4,804 s each on 16 vCPUs (AMD EPYC, Intel Xeon).", "first guesses at the step's saddles with the learned potential PET-MAD and D3(BJ), 2 runs (148 atoms): 686 to 720 s each on 16 vCPUs (AMD EPYC).", "searches for saddles and their ends with a learned potential, and not DFT, 6 runs (148 atoms): 6 to 51 s each on one shared H100.", "turning groups about their bonds, with no energies, 2 runs: 3 to 5 s each on 4 vCPUs (AMD EPYC, Intel Xeon).", "checks of the proposed structures with the learned potential PET-MAD and D3(BJ), 2 runs (148 atoms): 335 to 367 s each on 8 vCPUs (AMD EPYC, Intel Xeon).", "r²SCAN+rVV10 search for saddles and their ends in the DFT code, with the learned potential PET-MAD choosing the steps, 2 runs (148 atoms): 843 to 1,201 s each on 32 vCPUs (AMD EPYC).", "anneals by molecular dynamics, and relaxations with a learned potential, and not DFT, 2 runs (138 to 148 atoms): 54 to 58 s each on one shared H100.", "rev-vdW-DF2 single point of a molecule in the DFT code, with a search for lower electronic states, 2 runs (2 to 10 atoms): 10 to 19 s each on 8 vCPUs (AMD EPYC).", "optB88-vdW single point of a molecule in the DFT code, with a search for lower electronic states, 2 runs (2 to 10 atoms): 10 to 21 s each on 8 vCPUs (AMD EPYC).", "HSE06-D3(BJ) single point of a molecule in the DFT code, with a search for lower electronic states, 2 runs (2 to 10 atoms): 9 to 42 s each on 8 vCPUs (AMD EPYC, Intel Xeon).", "ωB97M-V single point of a molecule in the DFT code, with a search for lower electronic states, 2 runs (2 to 10 atoms): 25 to 95 s each on 8 vCPUs (AMD EPYC, Intel Xeon).", "rev-vdW-DF2 single point, with a search for lower electronic states, 2 runs (146 to 148 atoms): 67 to 83 s each on 16 vCPUs (AMD EPYC).", "optB88-vdW single point, with a search for lower electronic states, 2 runs (146 to 148 atoms): 74 to 124 s each on 16 vCPUs (Intel Xeon).", "HSE06-D3(BJ) single point, with a search for lower electronic states, 2 runs (146 to 148 atoms): 204 to 284 s each on 16 vCPUs (AMD EPYC).", "ωB97M-V single point, with a search for lower electronic states, 2 runs (146 to 148 atoms): 625 to 742 s each on 16 vCPUs (AMD EPYC).", "rev-vdW-DF2 single points on 4 structures in the DFT code, with a search for lower electronic states (148 atoms): 272 s on 16 vCPUs (AMD EPYC).", "optB88-vdW single points on 4 structures in the DFT code, with a search for lower electronic states (148 atoms): 290 s on 16 vCPUs (AMD EPYC).", "HSE06-D3(BJ) single points on 4 structures in the DFT code, with a search for lower electronic states (148 atoms): 1,300 s on 16 vCPUs (AMD EPYC).", "a run of the DFT code that needed more memory (138 atoms): 458 s on 16 vCPUs (AMD EPYC).", "ωB97M-V single points on 4 structures in the DFT code, with a search for lower electronic states (148 atoms): 2,212 s on 32 vCPUs (AMD EPYC).", "rev-vdW-DF2 single points on 3 structures in the DFT code, with a search for lower electronic states (148 atoms): 160 s on 16 vCPUs (AMD EPYC).", "optB88-vdW single points on 3 structures in the DFT code, with a search for lower electronic states (148 atoms): 246 s on 16 vCPUs (Intel Xeon).", "HSE06-D3(BJ) single points on 3 structures in the DFT code, with a search for lower electronic states (148 atoms): 674 s on 16 vCPUs (AMD EPYC).", "ωB97M-V single points on 3 structures in the DFT code, with a search for lower electronic states (148 atoms): 2,440 s on 16 vCPUs (AMD EPYC).", "r²SCAN+rVV10 force constants by finite differences in the DFT code, 8 runs (138 to 148 atoms): 73 to 975 s each on 16 vCPUs (AMD EPYC, Intel Xeon).", "r²SCAN+rVV10 force constants by finite differences in the DFT code, 2 runs (2 to 10 atoms): 25 to 205 s each on 8 vCPUs (AMD EPYC)."]}